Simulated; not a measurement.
{"formula": "C18H16BrN", "space_group": "P-1", "property": "relaxed structure and formation energy", "method": {"name": "r²SCAN+rVV10", "program": "dft", "known_error": "On molecular and organic crystals with hydrogen in our tests, none with a Hubbard U, it put 14 formation energies 0.1 eV per atom below their measured enthalpies, and made volumes 5% too small, on average. Its competing phases and elements may have used any of our builds. Put on one zero, their energies agreed within 0.13 meV per atom in nine of ten, but about one magnetic run in fifty ended in another state."}, "notes": ["The hull is built from a list of measured and predicted phases of these elements, in the same method. Most of those were relaxed by a learned potential and then loosely by DFT, which in a few left the potential's cell as it was.", "The formation energy leaves out zero-point energy, which matters with so much hydrogen, and in our tests those of compounds rich in N–H bonds lay 0.06 to 0.19 eV per atom below their measured enthalpies.", "The cohesive energy is relative to free atoms, and not to free molecules.", "An organic compound can lie far above the hull and still keep, since its bonds change only over high barriers.", "The groups are judged by their atoms' distances, and leave out bonds to metals.", "A label such as C1 counts that element's sites, in the structure's order.", "The formation energy is relative to graphite, H₂ molecules, N₂ molecules and solid Br₂.", "Our list of phases has no other structure of this formula, so none was compared.", "In a crystal of molecules, the gap in r²SCAN+rVV10 was typically 35 to 45% narrower than by G₀W₀ in our tests."], "values": {"formation_energy_eV_per_atom": 0.0, "energy_above_hull_meV_per_atom": 207, "cohesive_energy_eV_per_atom": 5.07, "band_gap_eV": 3.13, "gap_is_direct": false, "least_direct_gap_eV": 3.17, "density_g_per_cm3": 1.62, "volume_Å3_per_atom": 9.31, "magnetic_order": "none", "covalent_groups_of_non_metals_per_formula_unit": {"C18H16BrN": 1}, "dimensions_of_bonding": 0, "is_polar": false, "nearest_neighbours_Å": {"H–N": 1.01, "C–H": 1.08, "C–C": 1.33, "C–N": 1.38, "C–Br": 1.91}, "neighbours": {"C1": "1 N at 1.38 Å and 2 C at 1.41 Å", "C2 and C3": "1 H at 1.08 to 1.09 Å and 2 C (1 at 1.33 and 1 at 1.50 to 1.52 Å) (C–C–C 111 to 112°)", "C4 and C18": "3 C at 1.39 to 1.52 Å", "C5 and C9": "1 H at 1.10 Å and 3 C at 1.52 to 1.54 Å", "C6, C8, C10, C11, C12, C15, C16 and C17": "1 H at 1.08 to 1.09 Å and 2 C at 1.38 to 1.41 Å (C–C–C 118 to 122°)", "C7": "2 H at 1.09 and 1.10 Å (107° apart) and 2 C at 1.50 and 1.54 Å (C–C–C 102°)", "C13": "1 H at 1.10 Å, 1 N at 1.45 Å and 2 C at 1.51 and 1.53 Å", "C14": "2 C at 1.38 and 1.39 Å (121° apart) and 1 Br at 1.91 Å", "H1, H2, H3, H4, H5, H6, H8, H9, H10, H11, H12, H13, H14, H15 and H16": "1 C at 1.08 to 1.10 Å", "H7": "1 N at 1.01 Å", "N": "1 H at 1.01 Å and 2 C at 1.38 and 1.45 Å (C–N–C 119°)", "Br": "1 C at 1.91 Å"}, "lowest_mixture_of_other_formulas": [{"formula": "CH4", "space_group": "I-43m", "share_of_atoms": 0.417, "formation_energy_eV_per_atom": -0.258, "structure_is_from": "the Materials Project"}, {"formula": "C", "share_of_atoms": 0.417}, {"formula": "NH4Br", "space_group": "P-43m", "share_of_atoms": 0.167, "formation_energy_eV_per_atom": -0.6, "structure_is_from": "the Materials Project"}], "energy_above_that_mixture_meV_per_atom": 207}, "structure": {"cell": {"a": 9.139, "b": 9.524, "c": 9.695, "alpha": 101.68, "beta": 108.52, "gamma": 114.61}, "sites": [["C", "2i", 0.0068, 0.11, 0.2894], ["C", "2i", 0.0128, 0.7253, 0.1851], ["C", "2i", 0.0409, 0.3096, 0.969], ["C", "2i", 0.0539, 0.9972, 0.334], ["C", "2i", 0.0746, 0.1908, 0.7513], ["C", "2i", 0.1304, 0.2829, 0.3733], ["C", "2i", 0.1731, 0.2568, 0.033], ["C", "2i", 0.2233, 0.0599, 0.4563], ["C", "2i", 0.236, 0.2373, 0.9046], ["C", "2i", 0.2443, 0.6338, 0.7413], ["C", "2i", 0.2762, 0.7151, 0.6404], ["C", "2i", 0.2992, 0.3445, 0.4943], ["C", "2i", 0.3034, 0.1149, 0.8945], ["C", "2i", 0.3444, 0.2309, 0.5334], ["C", "2i", 0.3793, 0.6936, 0.8928], ["C", "2i", 0.4195, 0.0854, 0.1562], ["C", "2i", 0.4445, 0.8556, 0.6926], ["C", "2i", 0.4507, 0.1659, 0.0546], ["H", "2i", 0.0101, 0.6377, 0.9615], ["H", "2i", 0.1147, 0.7076, 0.2601], ["H", "2i", 0.0945, 0.3705, 0.3399], ["H", "2i", 0.1045, 0.1371, 0.0444], ["H", "2i", 0.1191, 0.24, 0.6699], ["H", "2i", 0.1144, 0.5229, 0.7023], ["H", "2i", 0.1912, 0.8593, 0.8391], ["H", "2i", 0.1706, 0.6692, 0.5223], ["H", "2i", 0.26, 0.9732, 0.4904], ["H", "2i", 0.2843, 0.3452, 0.1492], ["H", "2i", 0.2879, -0.0226, 0.1184], ["H", "2i", 0.3476, 0.3601, 0.9298], ["H", "2i", 0.3621, 0.1252, 0.8114], ["H", "2i", 0.3526, 0.6299, 0.9708], ["H", "2i", 0.3924, 0.4784, 0.5565], ["H", "2i", 0.4726, 0.9194, 0.6152], ["N", "2i", 0.1537, 0.9455, 0.8392], ["Br", "2i", 0.4211, 0.6895, 0.3062]], "relaxed_in": "r²SCAN+rVV10", "before_relaxation": {"source": "a measured one from the Crystallography Open Database", "space_group": "P-1", "cell": {"a": 9.264, "b": 9.809, "c": 10.047, "alpha": 102.43, "beta": 108.88, "gamma": 114.34}, "sites": [["C", "2i", 0.0063, 0.104, 0.2873], ["C", "2i", 0.0146, 0.7288, 0.186], ["C", "2i", 0.0354, 0.3053, 0.9617], ["C", "2i", 0.0534, 0.9961, 0.3333], ["C", "2i", 0.0736, 0.19, 0.7544], ["C", "2i", 0.1308, 0.2753, 0.3716], ["C", "2i", 0.1678, 0.2562, 0.0285], ["C", "2i", 0.2206, 0.0585, 0.4547], ["C", "2i", 0.2329, 0.2373, 0.9066], ["C", "2i", 0.2454, 0.6366, 0.745], ["C", "2i", 0.2758, 0.713, 0.6475], ["C", "2i", 0.2965, 0.336, 0.4933], ["C", "2i", 0.3022, 0.1184, 0.8975], ["C", "2i", 0.3415, 0.2279, 0.5324], ["C", "2i", 0.3804, 0.6936, 0.893], ["C", "2i", 0.4206, 0.0939, 0.1539], ["C", "2i", 0.4429, 0.8476, 0.6994], ["C", "2i", 0.4498, 0.1701, 0.0549], ["H", "2i", 0.0068, 0.6452, 0.981], ["H", "2i", 0.0958, 0.7054, 0.2475], ["H", "2i", 0.0997, 0.3497, 0.3437], ["H", "2i", 0.1094, 0.152, 0.0393], ["H", "2i", 0.1178, 0.2389, 0.6877], ["H", "2i", 0.1309, 0.544, 0.7107], ["H", "2i", 0.1637, 0.888, 0.8882], ["H", "2i", 0.1834, 0.6735, 0.5469], ["H", "2i", 0.2531, 0.9858, 0.4851], ["H", "2i", 0.2674, 0.3422, 0.1299], ["H", "2i", 0.3066, 0.0013, 0.1207], ["H", "2i", 0.3335, 0.3476, 0.9321], ["H", "2i", 0.3524, 0.1238, 0.8231], ["H", "2i", 0.3572, 0.6401, 0.9585], ["H", "2i", 0.3778, 0.4506, 0.5488], ["H", "2i", 0.465, 0.9012, 0.6337], ["N", "2i", 0.1531, 0.9521, 0.8414], ["Br", "2i", 0.4259, 0.6921, 0.3072]]}}, "measured": ["Measured at 173 K: a = 9.264 Å, b = 9.809 Å, c = 10.047 Å, α = 102.43°, β = 108.88° and γ = 114.34° (Imrich et al., The Journal of organic chemistry, 2015; COD 4030674). The relaxed volume is 6.9% smaller. In the measured cell, the relaxed fractional coordinates put every atom but H within 0.12 Å of its measured place, and every H within 0.69 Å. A measured place of H is often rough, above all where it was found with X-rays, which hardly see H and put it too near the atom that it is bonded to."], "notes_on_the_results": {"notes": ["DFT reaches this structure both by itself and after a learned potential has taken the relaxation's first steps. No distortion of lower symmetry was looked for, except any that an order of spins or orbitals brings, so the crystal may be unstable against one.", "Its volume ends 7% smaller than in the measured structure from which it began. The calculation leaves out thermal and zero-point expansion.", "The strongest bonds, judged by their lengths, form separate C₁₈H₁₆NBr groups, and the shortest contact between those is H–H at 2.26 Å. Between atoms other than H it is C–N at 3.39 Å.", "No moments survive from a start with parallel spins.", "The band gap is indirect, from the zone-boundary point k = (0.5, −0.5, 0) to the zone-boundary point k = (0.5, 0, 0). The least direct gap lies at the zone-boundary point k = (0.5, 0, 0). Here k is in the reciprocal axes of the conventional cell."]}, "run_times": {"relaxation_and_ground_state": ["The learned potential PET-MAD, first guess at the structure, which DFT may not use (72 atoms): 47 s on 4 vCPUs (AMD EPYC).", "r²SCAN+rVV10 single point, 2 runs (72 atoms, 18 k-points, spin-polarised): 20 s each on 16 vCPUs (Intel Xeon).", "r²SCAN+rVV10 relaxation, 5 runs (72 atoms): from 16 s (18 k-points, 2 steps) to 70 s (18 k-points, 13 steps) on 16 vCPUs (Intel Xeon), summing to 2.9 min.", "r²SCAN+rVV10 single point with band energies, 2 runs (72 atoms, 18 k-points): 14 s (bands at 15 k-points) and 39 s (bands at 80 k-points) on 16 vCPUs (Intel Xeon).", "Together these used 74 vCPU-minutes."]}}